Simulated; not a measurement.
{"series": "Pt adatoms on faces of W", "what_changes": "the face", "about": "These values are gathered from the members' own records, and the series may have further members that aren't given here. A pair of members is compared in the methods that have both. The methods disagree on it if two put it in opposite orders, each by more than any stated margin, and it's otherwise too close to tell if one is within that margin. Signs are counted likewise. A percentage is null where the mean size is within the margin. Agreement between methods doesn't show that they're right.", "quantities": [{"quantity": "barrier for hopping, in the easiest direction, in eV", "methods_and_checks": ["Plane-wave PAW in the DFT code. Sites and paths were searched on a learned potential that was corrected to each member's first method, and were converged in every semilocal one, while any hybrid's values are single points. A barrier for hopping is the highest saddle on the lowest route that was found from the adatom's lowest site to a copy of it, less that site's energy. On flat faces, mostly of metals, r²SCAN+rVV10's barriers have a median error of 26% against 87 measurements, which misses our mark of 20%."], "members": [{"member": "W(100)", "note": "Its own record lists a doubt.", "r²SCAN+rVV10": 0.842, "PBEsol": 1.021, "RPBE": 0.665}, {"member": "W(110)", "r²SCAN+rVV10": 0.647, "PBEsol": 0.636, "RPBE": 0.55}, {"member": "W(211)", "note": "Its own record lists a doubt.", "PBEsol": 0.454, "r²SCAN+rVV10": 0.464, "RPBE": 0.376}], "agreement": {"margin": 0.02, "all methods": {"on_each_member's_sign": {"agree": 3, "disagree": 0}, "on_each_pair's_order": {"agree": 3, "disagree": 0}}, "PBEsol against r²SCAN+rVV10": {"on_each_member's_sign": {"agree": 3, "disagree": 0}, "on_each_pair's_order": {"agree": 3, "disagree": 0}, "mean_difference": 0.0527, "mean_absolute_difference_as_percent_of_the_mean_size": 10.2, "mean_absolute_difference_in_changes_between_members_as_percent_of_their_mean_size": 50.3}, "RPBE against r²SCAN+rVV10": {"on_each_member's_sign": {"agree": 3, "disagree": 0}, "on_each_pair's_order": {"agree": 3, "disagree": 0}, "mean_difference": -0.121, "mean_absolute_difference_as_percent_of_the_mean_size": 18.5, "mean_absolute_difference_in_changes_between_members_as_percent_of_their_mean_size": 23.5}}}, {"quantity": "adsorption energy, in eV", "methods_and_checks": ["Plane-wave PAW in the DFT code. Sites and paths were searched on a learned potential that was corrected to each member's first method, and were converged in every semilocal one, while any hybrid's values are single points. An adsorption energy is from the clean slab and the free atom, and is negative where the atom binds. Against 26 measured adsorption energies of metal atoms, nearly all on metals, r²SCAN+rVV10's median error is 26% (0.53 eV; always guessing the measured median gives 15%), and it binds too strongly in 21. That misses our mark of 10%."], "members": [{"member": "W(100)", "note": "Its own record lists a doubt.", "r²SCAN+rVV10": -7.254, "PBEsol": -7.582, "RPBE": -6.157}, {"member": "W(110)", "r²SCAN+rVV10": -6.948, "PBEsol": -7.154, "RPBE": -5.943}, {"member": "W(211)", "note": "Its own record lists a doubt.", "PBEsol": -7.411, "r²SCAN+rVV10": -7.125, "RPBE": -6.021}], "agreement": {"margin": 0.02, "all methods": {"on_each_member's_sign": {"agree": 3, "disagree": 0}, "on_each_pair's_order": {"agree": 3, "disagree": 0}}, "PBEsol against r²SCAN+rVV10": {"on_each_member's_sign": {"agree": 3, "disagree": 0}, "on_each_pair's_order": {"agree": 3, "disagree": 0}, "mean_difference": -0.273, "mean_absolute_difference_as_percent_of_the_mean_size": 3.8, "mean_absolute_difference_in_changes_between_members_as_percent_of_their_mean_size": 39.9}, "RPBE against r²SCAN+rVV10": {"on_each_member's_sign": {"agree": 3, "disagree": 0}, "on_each_pair's_order": {"agree": 3, "disagree": 0}, "mean_difference": 1.07, "mean_absolute_difference_as_percent_of_the_mean_size": 15.0, "mean_absolute_difference_in_changes_between_members_as_percent_of_their_mean_size": 32.4}}}]}